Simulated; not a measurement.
{"property": "binding of a point defect to a dislocation", "host": "C", "host_structure": "diamond-cubic", "dislocation": "Frank partial of interstitial type", "burgers_vector": "1/3⟨111⟩, 2.06 Å long", "line": "⟨110⟩", "fault_plane": "{111}", "form": "5/7 ring, with every atom fourfold (rings as seen along the line)", "defect": "S in place of C", "series": ["Substitutes for C, and its vacancy, at the Frank partial of interstitial type in diamond, by defect", "S in place of C at the dislocations of diamond, by dislocation", "Substitutional S at the Frank partial of interstitial type in diamond-cubic elements, by host"], "definition": "The defect's energy in the perfect crystal less that at its best place found at the core, each over the same cell without it, so that a positive value means attraction. The defect is defined by the atoms added and removed, and may take any shape. The main value has the Fermi level at the middle of each method's own gap, and on each side the charge that HSE06 makes stable there, among those found. The cores' own bands keep their filling.", "cell": "A periodic cell of 624 atoms, 10.1 Å long along the line, has two straight dislocations of opposite sign, joined by a ribbon of extrinsic stacking fault. Each lies 13 Å from the nearest other, and the cell was strained to cancel its mean stress, except along the line. One dislocation takes the defect.", "method": "Plane-wave PAW DFT in our DFT code, at 0 K, with no vibrations or spin–orbit coupling. Every run has a cutoff of 330 eV (the middle of its fade, and below the program's default for many elements) and Gaussian smearing of 0.01 eV. r²SCAN relaxed the structures, at its own lattice. The values in HSE06 and a dielectric-dependent r²SCAN hybrid (17.3% exact exchange, which is 1/ε∞ in r²SCAN) are single points on those. Each supercell's energy follows our DFT code's search for lower electronic states, magnetic ones included. The reference is a perfect supercell of 576 atoms with the same length along the line. Forces are under 0.02 eV/Å, at the k-point (¼, ¼, ¼). Charged cells have Kumagai and Oba's correction, with r²SCAN's static permittivity (a mean of 5.8), and the two cells are aligned by the potential at the atoms farthest from the cores. A charge counts only where our own test finds its carriers bound to the defect, and not spread through the cell or along a core. A carrier that only a hybrid's own relaxation would trap is missed.", "search": "At the core the learned potential PET-MAD made 65 relaxations, from unlike sites and from random leaps. At each charge of the main search another learned potential relaxed 45 starts. DFT relaxed 17 structures: the lowest of those and some sites picked for their strain or bonding, and at other charges its own lowest. The perfect crystal was searched likewise, with 11 in DFT.", "known_errors": "This kind of calculation missed its small check against measurements. In Si, r²SCAN binds neutral O 44% and neutral B 90% more strongly than measured, and neutral Au 53% more weakly, though measurements average over sites. A weaker check of sites, mostly against images of nitride alloys, passed with 9 of 10: in eight cases in GaN, AlN and diamond (four from one experiment) r²SCAN puts the solute on the observed side of the core, as its size alone would, and in GaN it picks the dislocation that gathers more Al, but not the one that gathers more Mg. Binding energies in other hosts, and the charge levels, are unchecked. In 15 repeats, a cell with 1.8 times the atoms changed r²SCAN's binding by 0.025 eV (3%) on average, and by up to 0.08 eV (20%) for a charged dopant in GaAs. In 5, a longer line changed it by 0.016 eV (1%) on average. In 29 random cases, two searches from different seeds, one twice as wide and neither with exchanges of atoms, gave main values within 0.05 eV in 25. For a vacancy and an interstitial in SiC they differed by 0.6 and 0.7 eV (19 and 66%). In 6 cases the energy at some charge differed by over 0.1 eV, so the other charges and the levels are less sure. On 67 bindings in 14 semiconductors, r²SCAN in VASP differed by 0.024 eV (2%) on average, and at most by 0.18 eV (43%), for Cu in InP. That leaves out five in which VASP ended in another spin state, and those in which it gave no value. In 58 tests of r²SCAN, PBEsol and RPBE on small cells, these settings gave forces within 0.5% of those at 600 eV with the default cores.", "charge": {"at_the_core": 0, "in_the_perfect_crystal": 1}, "binding_energy_eV": {"r²SCAN": 5.42, "HSE06": 5.22, "dielectric-dependent r²SCAN hybrid": 5.35}, "agreement": "All find attraction. They span 0.20 eV, or 4% of their mean size.", "by_charge": {"+2": {"r²SCAN at the core": "4 C at 1.73–2.08 Å, 0.0 μB", "r²SCAN in the perfect crystal": "4 C at 1.70 Å, 0.0 μB", "binding_eV": {"r²SCAN": 2.62, "HSE06": 2.48}}, "+1": {"r²SCAN at the core": "3 C at 1.73–1.79 Å, 1.0 μB", "r²SCAN in the perfect crystal": "4 C at 1.69–1.81 Å, 1.0 μB", "binding_eV": {"r²SCAN": 4.52, "HSE06": 4.53}}, "0": {"r²SCAN at the core": "5 C at 1.62–2.01 Å, 0.0 μB", "r²SCAN in the perfect crystal": "4 C at 1.72–1.74 Å, 0.0 μB", "binding_eV": {"r²SCAN": 6.41, "HSE06": 6.24}}, "−1": {"r²SCAN at the core": "4 C at 1.64–1.98 Å, 1.0 μB", "r²SCAN in the perfect crystal": "4 C at 1.71–1.81 Å, 1.0 μB", "binding_eV": {"r²SCAN": 7.93, "HSE06": 7.98}}, "−2": {"r²SCAN at the core": "4 C at 1.63–2.02 Å, 2.0 μB, but not stable while the clean core is neutral, so the core itself may hold these carriers", "r²SCAN in the perfect crystal": "leaves electrons in a band"}}, "charge_levels": {"about": "Transitions between the charges that count, in eV above the perfect crystal's valence edge, so with no shallow, hydrogen-like ones. HSE06 has only the charges that r²SCAN makes stable, or nearly so, in or near its gap, at the core or in the crystal. The core's are given only within the window in which the clean core stays neutral, as judged by the clean array's bands and by opening a bond to trap two carriers. Here it's narrowed by a deeper trap, which separate runs found by relaxing a guest's charged form without the guest.", "r²SCAN": {"crystal's_gap": 4.38, "in_the_perfect_crystal": {"+2/+1": 1.86, "+1/0": 3.19}, "window": [0.14, 3.3], "at_the_core": {"+1/0": 1.3, "0/−1": 2.89}, "binding_eV_with_the_Fermi_level_at_the_window's_ends": [2.81, 6.82]}, "HSE06": {"crystal's_gap": 5.29, "in_the_perfect_crystal": {"+2/+1": 2.43, "+1/0": 3.66, "0/−1": 5.24}, "window": [0.15, 3.95], "at_the_core": {"+2/+1": 0.37, "+1/0": 1.96, "0/−1": 3.49}, "binding_eV_with_the_Fermi_level_at_the_window's_ends": [2.48, 6.7]}}, "by_place": {"about": "r²SCAN's binding at each unlike place that it relaxed, with the charge 0 there and in the perfect crystal.", "columns": ["x from the core's middle (Å)", "y", "the clean site's volume (% over the crystal's)", "nearest atoms", "binding (eV)"], "rows": [[-1.2, -0.2, 11.5, "5 C at 1.62–2.01 Å", 6.41], [-1.3, 1.5, 18.4, "4 C at 1.77–2.00 Å", 6.11], [-0.7, -2.2, 11.7, "4 C at 1.76–1.85 Å", 5.66], [-1.6, 0.0, 11.5, "4 C at 1.72–2.02 Å", 5.35], [4.9, -7.3, 0.1, "4 C at 1.72–1.74 Å", 0.97, "between the dislocations"], [2.3, -1.2, -14.4, "4 C at 1.63–1.94 Å", -0.42]]}, "structures_in_r²SCAN": {"about": "Of the main states. Atoms are given in Å from the guest, with z along the line, and at the core y normal to {111}. The crystal's nearest neighbours are 1.54 Å apart. A Löwdin charge depends on its basis, and suits only a comparison of the two places.", "clean_core": {"period_ang": 2.52, "in_5.03_ang_of_line": {"rings_of_3_4_5_or_7_atoms": {"5": 4, "7": 6}, "atoms_without_their_four_usual_neighbours": {}}, "shortest_and_longest_bonds_ang": {"C–C": [1.44, 1.8]}, "least_and_greatest_bond_angle_deg": [94, 130]}, "at_the_core": {"ang_from_the_core's_middle": 1.2, "side": "away from the extra half-plane (stretched)", "clean_site's_Voronoi_volume_percent_over_the_crystal's": 11.5, "clean_site's_neighbours": {"C": 4}, "electron's_potential_energy_at_the_clean_site_over_the_far_atoms'_eV": -0.42, "nearest_atoms": "5 C at 1.62–2.01 Å", "ang_off_its_site": 0.46, "host_atoms_that_moved_over_0.3_bonds": 1, "Lowdin_charge_e": 1.36, "moment_added_to_the_cell_muB": 0.0, "atoms": ["S 0.00 0.00 0.00", "C 0.10 -0.90 -1.35", "C 1.76 0.14 -0.21", "C 0.43 -0.63 1.66", "C -1.91 -0.47 0.02", "C -0.26 1.99 -0.07", "C -0.55 -0.22 -2.41", "C 2.21 0.85 1.02", "C 0.37 -2.26 1.31", "C 2.06 0.82 -1.51", "C 0.35 -2.36 -1.31", "C -0.39 0.02 2.70", "C 1.77 -0.05 2.13"]}, "in_the_perfect_crystal": {"nearest_atoms": "4 C at 1.69–1.81 Å", "ang_off_its_site": 0.15, "host_atoms_that_moved_over_0.3_bonds": 0, "Lowdin_charge_e": 1.29, "moment_added_to_the_cell_muB": 1.0, "guest's_Hirshfeld_moment_muB": 0.34, "charge_correction_eV": 0.2, "atoms": ["S 0.00 0.00 0.00", "C -1.55 -0.64 0.15", "C 0.08 1.68 0.15", "C 0.91 -0.64 -1.27", "C 0.86 -0.61 1.48", "C 0.08 -0.06 -2.44", "C -2.16 -0.06 -1.15", "C -0.66 2.05 -1.15", "C -1.42 -2.15 0.13", "C 1.55 2.05 0.13", "C -2.16 -0.06 1.41", "C -0.67 2.05 1.41", "C 0.82 -2.15 -1.16", "C 2.30 -0.06 -1.16", "C 0.07 -0.05 2.66", "C 0.81 -2.13 1.39", "C 2.28 -0.05 1.39"]}}, "run_times": ["r²SCAN relaxation of the host alone in the dipole's cell, with a search for lower electronic states, in our DFT code (624 atoms): 456 s on 8 vCPUs (AMD EPYC).", "a search of a defect's sites and shapes, with the learned potential PET-MAD, 2 runs (576 to 624 atoms): 443 to 457 s each on 16 vCPUs (AMD EPYC).", "r²SCAN relaxation of the defect in the dipole's cell, with a search for lower electronic states, in our DFT code, 17 runs (624 atoms): 17 to 137 s each on one H100.", "relaxations with a learned potential, and not DFT, 10 runs (576 to 624 atoms): 6 to 18 s each on one shared H100.", "r²SCAN relaxation of the host after the guest has left, in the dipole's cell, with a search for lower electronic states, in our DFT code, 3 runs (624 atoms): 19 to 20 s each on one H100.", "HSE06 single point of the defect in the dipole's cell, with a search for lower electronic states, in our DFT code, 5 runs (624 atoms): 27 to 71 s each on one H100.", "HSE06 single point of the host alone in the dipole's cell, with a search for lower electronic states, in our DFT code (624 atoms): 30 s on one H200.", "r²SCAN relaxation of carriers that the clean core traps, in the dipole's cell, with a search for lower electronic states, in our DFT code, 2 runs (624 atoms): 412 to 2,054 s each on 8 vCPUs (AMD EPYC).", "dielectric-dependent r²SCAN hybrid single point of the defect in the dipole's cell, with a search for lower electronic states, in our DFT code (624 atoms): 41 s on one H100.", "dielectric-dependent r²SCAN hybrid single point of the host alone in the dipole's cell, with a search for lower electronic states, in our DFT code (624 atoms): 30 s on one H200.", "r²SCAN relaxation of the host alone in the perfect supercell, with a search for lower electronic states, in our DFT code (576 atoms): 261 s on 8 vCPUs (AMD EPYC).", "r²SCAN relaxation of the defect in the perfect supercell, with a search for lower electronic states, in our DFT code, 11 runs (576 atoms): 14 to 47 s each on one H100.", "HSE06 single point of the defect in the perfect supercell, with a search for lower electronic states, in our DFT code, 4 runs (576 atoms): 22 to 26 s each on one H100.", "HSE06 single point of the host alone in the perfect supercell, with a search for lower electronic states, in our DFT code (576 atoms): 25 s on one H200.", "dielectric-dependent r²SCAN hybrid single point of the defect in the perfect supercell, with a search for lower electronic states, in our DFT code (576 atoms): 30 s on one H100.", "dielectric-dependent r²SCAN hybrid single point of the host alone in the perfect supercell, with a search for lower electronic states, in our DFT code (576 atoms): 42 s on one H200."]}